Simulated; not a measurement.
{"formula": "Zn3SeS2", "space_group": "Cc", "property": "point defect", "of": {"defect": "S on Se's site"}, "method": {"name": "DD-RSH-CAM supercell at one k-point, with the atoms held where r²SCAN left them after a search in PBEsol, and corrected for its size", "program": "VASP 6.6.1, with our DFT code for the band gap and the permittivities, and pydefect 0.10.1 for the correction", "known_error": "This sort of defect wasn't checked systematically, but donors' levels deeper than 0.1 eV were 0.4 eV from measured ones on average, and anion vacancies' 0.2 eV."}, "notes": ["An electron that might trap itself beside it wasn't sought. Only the nearest neighbours are listed, so longer bonds may be left out.", "The remaining notes are on the crystal's structure and ground state.", "The gap in r²SCAN is typically 20 to 30% too narrow, by our tests."], "structure": {"cell": {"a": 6.712, "b": 11.63, "c": 6.71, "beta": 109.46}, "sites": [["Zn", "4a", 0, 0.0828, 0], ["Zn", "4a", 0.0152, 0.2437, 0.5009], ["Zn", "4a", 0.0183, 0.4102, 0.0132], ["Se", "4a", 0.386, 0.0848, 0.1288], ["S", "4a", 0.3857, 0.2524, 0.6301], ["S", "4a", 0.3865, 0.417, 0.1297]], "relaxed_in": "r²SCAN", "starting_structure": "a calculated one from the Alexandria database"}, "values": {"host_band_gap_eV": 3.65, "stable_charges": [0], "transition_levels": []}, "ground_state": {"method": "r²SCAN", "program": "our DFT code", "energy_above_hull_meV_per_atom": 6, "magnetic_order": "none"}, "notes_on_the_results": {"notes": ["Charges from +2 to −2 were calculated, in a supercell of 48 atoms whose images lie 10.3 Å apart. There, at one mean-value k-point, away from Γ, VASP relaxed 17 defect structures with PBEsol, and then, with r²SCAN, the best at each charge that the defect held. A relaxation stops, often at its first step in the second functional, once it is predicted to gain under 4 meV more in the first or 8 meV in the second, and that gain is counted. One that runs out of steps may have up to 50 meV left. The size correction (after Kumagai and Oba) uses a static permittivity of 8.9.", "VASP then ran DD-RSH-CAM on two of the defect's structures and on the perfect cell, with the atoms held. Those are the states that were stable in r²SCAN or might become so, and the hybrid hasn't tested any other charge. The valence-band top is the perfect cell's highest level, moved by r²SCAN's step from its k-point to the true top, and the gap of 3.7 eV is DD-RSH-CAM's by our DFT code. DD-RSH-CAM's share of exact exchange falls from 100% at short range to 17% at long range, which is the inverse of the crystal's electronic permittivity, and is half way between at 0.4 Å.", "The defect is neutral at every Fermi level, with no level found in the gap. No positive state was found to be stable in the gap (though the crossing (+2/0) lies only 0.32 eV inside the valence band). No negative state was found to be stable in the gap.", "Counting from the valence-band top, the study from r²SCAN's energies, in HSE06's gap of 3.0 eV, has no level in the gap.", "At a charge of 0, it has 4 Zn at 2.35 Å, where Se had 4 Zn at 2.44 Å."]}, "run_times": {"this_property": ["Our DFT code, r²SCAN DFPT permittivity and Born charges with their ground state (12 atoms, 4×4×4 k-mesh, further k-points of its own for the field's response): 42 s on 16 vCPUs (AMD EPYC).", "Our DFT code, RPA@r²SCAN dielectric matrix at one q-point with its ground state (12 atoms, 3 k-points, 1,030 empty bands, 150 eV screening cutoff): 44 s on 16 vCPUs (AMD EPYC).", "Our DFT code, DD-RSH-CAM single point (12 atoms, 36 k-points): 2.1 min on 16 vCPUs (AMD EPYC).", "Our DFT code, DD-RSH-CAM's screened stand-in single point with band energies (12 atoms, 36 k-points, bands at 1 k-point): 2.0 min on 16 vCPUs (AMD EPYC).", "Our DFT code, r²SCAN single point (12 atoms, 36 k-points): 7 s on 4 vCPUs (Intel Xeon 6975P-C).", "Our DFT code, HSE06 single point with band energies (12 atoms, 36 k-points, bands at 1 k-point): 80 s on 16 vCPUs (AMD EPYC).", "Our DFT code, r²SCAN single point with band energies (12 atoms, 100 k-points, bands at 4 k-points): 27 s on 4 vCPUs (AMD EPYC).", "Our DFT code, r²SCAN DFPT Γ-point phonons, permittivity and Born charges with their ground state (12 atoms, 4×4×4 k-mesh, further k-points of its own for the field's response): 79 s on 16 vCPUs (AMD EPYC).", "pydefect, finite-size charge corrections, 15 runs: 2 to 4 s each on 4 vCPUs, summing to 36 s.", "Its runs, timed or not, include those on the perfect crystal, and the semilocal search for the defect's structures."]}}